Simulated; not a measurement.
{"material": "Rh(111) on Sc₂O₃(110) (bixbyite structure)", "family": "metal films on oxides and halides", "design": {"metal": "Rh(111)", "substrate": "Sc2O3(110)"}, "interface": "Rh(111) on Sc₂O₃(110) (bixbyite structure)", "metal_structure": "fcc", "model": "A clean film on a clean face, at 0 K. It is strained to a common cell with at least six of its atoms to a layer, and never to a smaller one or a multiple of that, even where the two lattices match, so it usually meets the face at many different sites. The work of adhesion is the work to part them, or twice the metal's surface energy if that is less. The contact angle follows from it by the Young–Dupré equation.", "method": "r²SCAN+rVV10 with PAW at 450 eV, in the DFT code. The learned potential PET-MAD searched for the face's reconstruction and the film's placing, and DFT relaxed the lowest that it found, with the ceramic's lower half held and the film's outer layers rigid. There is no dipole correction. Each material's crystal and surface energy, and an insulator's band edges, were calculated once beforehand, and aren't among this design's timed runs.", "check_against_measurements": {"summary": "The work of adhesion was compared with published wetting, mostly read at second hand (Harding 1970, Ogino 1973, Li 1992, Gladkikh 2015, and others). Nearly all is of liquid drops, whose works were divided by 0.78, the median ratio of the liquids' measured tensions to the calculated surface energies. On 46 pairs, changes were 0.73 J/m² off, against 0.84 for predicting none, but changes of substrate alone were no better than predicting none, and Fe, Co and Ni on silica came out about 1 J/m² too low. So the least change is supported only for a change of metal. A single contact angle, fitted to all pairs, does better, at 0.60. Pairs that reacted in the laboratory were left out, though some are allowed here, such as Ti on MgO. The angle was not scored, and the height and the barrier are unchecked. Three pairs that were found later, on Y₂O₃ and BaTiO₃, were missed by 0.4 to 0.6 J/m², and leave those figures nearly as they are. Only 16 of the listed crystals were compared, so the rest are unchecked, as are films of Sb, Bi and compounds.", "properties": {"work of adhesion": {"bar": "missed, with an error in a change of 0.73 J/m² where at most 0.45 was allowed, and 73% of signs right where 80% were needed", "least_change_taken_as_resolved": "0.8 J/m²"}}, "failed": {"a work of adhesion's change between two substrates": "an error in a change of 0.68 J/m², against a bar of 0.45 and 0.60 for predicting no change"}}, "known_limit": "The work to part is the strained film's, while the metal's surface energy is the unstrained one. The contact angle, the cap on the work of adhesion and any interface energy therefore mix the two, and may be biased where the strain changes the film's area by over 5%, as it does in this cell. The size of that bias wasn't calculated.", "work_of_adhesion_J_per_m2": 1.57, "work_to_part_J_per_m2": 1.57, "work_to_part_before_sides_relax_J_per_m2": 1.91, "work_to_part_by_PET_MAD_J_per_m2": 1.17, "contact_angle_degrees": 114, "metal_surface_energy_J_per_m2": 2.67, "ceramic_surface_energy_mean_of_both_faces_J_per_m2": 1.65, "first_layer_above_highest_ceramic_atom_angstrom": 1.85, "first_layer_to_nearest_ceramic_atom": {"Rh–Sc": {"least_angstrom": 2.59, "mean_angstrom": 2.86}, "Rh–O": {"least_angstrom": 2.02, "mean_angstrom": 2.58}}, "area_angstrom2": 136.2, "film_principal_strains": [0.0575, 0.0362], "angle_as_laid_between_film_shortest_in_plane_bond_and_face_shortest_repeat_degrees": 25.2, "k_mesh": [3, 2, 1], "electron_barrier_with_HSE06_edges_eV": 2.51, "ceramic_HSE06_gap_on_its_mesh_eV": 5.7, "barrier_range_over_the_middle_atoms_eV": 0.28, "barrier_definition": "The bulk's HSE06 conduction edge, lined up on the electrostatic potential at the slab's middle atoms, less the slab's r²SCAN+rVV10 Fermi level. The range is the span of those atoms' line-ups. That span is between single sites of a thin, relaxed slab, and isn't the mean's error. In 101 test designs the innermost atoms alone moved the mean by at most about 0.25 eV.", "bulk_HSE06_and_r2SCAN_edges_seconds_on_16_CPUs": 738, "structure_relaxed_by_PET_MAD": {"cell_angstrom": [[5.666, 8.012, 0.0], [-11.331, 8.012, 0.0], [0.0, 0.0, 31.965]], "elements": ["Sc", "Sc", "O", "O", "O", "O", "O", "O", "Sc", "Sc", "Sc", "Sc", "O", "O", "O", "O", "O", "O", "Sc", "Sc", "O", "O", "Sc", "Sc", "O", "O", "O", "O", "Sc", "Sc", "Sc", "Sc", "O", "O", "O", "O", "Sc", "Sc", "O", "O", "Sc", "Sc", "O", "O", "O", "O", "O", "O", "Sc", "Sc", "Sc", "Sc", "O", "O", "O", "O", "O", "O", "Sc", "Sc", "O", "O", "Sc", "Sc", "O", "O", "O", "O", "Sc", "Sc", "Sc", "Sc", "O", "O", "O", "O", "Sc", "Sc", "O", "O", "Sc", "Sc", "O", "O", "O", "O", "O", "O", "Sc", "Sc", "Sc", "Sc", "O", "O", "O", "O", "O", "O", "Sc", "Sc", "O", "O", "Sc", "Sc", "O", "O", "O", "O", "Sc", "Sc", "Sc", "Sc", "O", "O", "O", "O", "Sc", "Sc", "O", "O", "Sc", "Sc", "O", "O", "O", "O", "O", "O", "Sc", "Sc", "Sc", "Sc", "O", "O", "O", "O", "O", "O", "Sc", "Sc", "O", "O", "Sc", "Sc", "O", "O", "O", "O", "Sc", "Sc", "Sc", "Sc", "O", "O", "O", "O", "Sc", "Sc", "O", "O", "Rh", "Rh", "Rh", "Rh", "Rh", "Rh", "Rh", "Rh", "Rh", "Rh", "Rh", "Rh", "Rh", "Rh", "Rh", "Rh", "Rh", "Rh", "Rh", "Rh", "Rh", "Rh", "Rh", "Rh", "Rh", "Rh", "Rh", "Rh", "Rh", "Rh", "Rh", "Rh", "Rh", "Rh", "Rh", "Rh", "Rh", "Rh", "Rh", "Rh", "Rh", "Rh", "Rh", "Rh", "Rh", "Rh", "Rh", "Rh", "Rh", "Rh", "Rh", "Rh", "Rh", "Rh", "Rh", "Rh", "Rh", "Rh", "Rh", "Rh", "Rh", "Rh", "Rh", "Rh", "Rh", "Rh", "Rh", "Rh", "Rh", "Rh", "Rh", "Rh", "Rh", "Rh", "Rh", "Rh", "Rh", "Rh", "Rh", "Rh"], "positions_angstrom": [[1.056, 5.086, 5.617], [-1.777, 13.098, 5.617], [-5.975, 9.213, 5.5], [2.523, 9.213, 5.5], [-6.553, 14.744, 5.508], [-3.72, 6.732, 5.508], [0.433, 7.026, 5.58], [-8.065, 7.026, 5.58], [-7.3, 10.674, 5.794], [1.199, 10.674, 5.794], [-1.653, 6.725, 5.796], [-4.486, 14.737, 5.796], [-10.475, 8.684, 5.874], [-1.977, 8.684, 5.874], [-0.839, 4.728, 5.83], [-3.671, 12.741, 5.83], [2.112, 3.327, 5.669], [-0.72, 11.339, 5.669], [-4.054, 8.734, 5.96], [4.444, 8.734, 5.96], [-6.486, 11.991, 7.0], [-3.653, 3.979, 7.0], [1.596, 7.855, 7.01], [-6.903, 7.855, 7.01], [2.138, 5.746, 7.156], [-6.36, 5.746, 7.156], [-0.69, 2.316, 7.304], [-3.523, 10.328, 7.304], [-7.094, 13.99, 7.326], [-4.261, 5.977, 7.326], [1.361, 2.012, 7.245], [-1.472, 10.024, 7.245], [-7.857, 9.677, 7.42], [0.641, 9.677, 7.42], [-2.196, 6.198, 7.683], [-5.028, 14.211, 7.683], [-4.458, 12.124, 7.621], [-1.625, 4.112, 7.621], [3.655, 7.965, 7.674], [-4.843, 7.965, 7.674], [-7.31, 11.16, 8.888], [1.189, 11.16, 8.888], [-10.514, 8.743, 8.933], [-2.015, 8.743, 8.933], [0.821, 7.304, 8.915], [-7.677, 7.304, 8.915], [1.894, 3.238, 8.996], [-0.939, 11.25, 8.996], [1.614, 5.288, 9.134], [-6.884, 5.288, 9.134], [-4.035, 9.291, 9.107], [-1.202, 1.279, 9.107], [-0.41, 4.862, 9.195], [-3.242, 12.874, 9.195], [-7.555, 13.186, 9.267], [-4.722, 5.174, 9.267], [-5.269, 11.015, 9.269], [-2.437, 3.002, 9.269], [-1.206, 6.878, 9.362], [-9.705, 6.878, 9.362], [-4.995, 8.108, 10.507], [3.503, 8.108, 10.507], [-9.721, 9.876, 10.559], [-1.223, 9.876, 10.559], [-7.57, 10.054, 10.587], [0.928, 10.054, 10.587], [-5.253, 13.876, 10.77], [-2.42, 5.863, 10.77], [-7.082, 8.01, 10.808], [1.416, 8.01, 10.808], [-1.422, 4.009, 10.836], [-4.255, 12.021, 10.836], [-0.412, 2.149, 10.91], [-3.245, 10.161, 10.91], [1.897, 5.97, 11.083], [-6.601, 5.97, 11.083], [4.046, 6.153, 11.085], [-4.452, 6.153, 11.085], [-0.669, 7.912, 11.157], [-9.168, 7.912, 11.157], [-4.448, 9.156, 12.316], [-1.624, 1.15, 12.315], [-0.417, 4.998, 12.438], [-3.234, 13.002, 12.424], [1.891, 2.836, 12.403], [-0.937, 10.83, 12.432], [-5.255, 11.148, 12.482], [-2.427, 3.144, 12.487], [-1.618, 6.728, 12.58], [-4.452, 14.733, 12.556], [-7.287, 10.74, 12.565], [1.207, 10.732, 12.586], [-7.573, 12.795, 12.67], [-4.737, 4.776, 12.688], [-6.478, 8.733, 12.717], [2.004, 8.741, 12.738], [4.845, 7.293, 12.731], [-3.653, 7.276, 12.754], [1.614, 4.879, 12.843], [-6.878, 4.876, 12.854], [-9.293, 8.007, 13.961], [-0.802, 8.001, 14.017], [-1.216, 3.857, 14.06], [-4.045, 11.872, 14.048], [-3.506, 9.786, 14.061], [-0.685, 1.784, 14.058], [2.156, 6.345, 14.27], [-6.321, 6.325, 14.284], [-9.916, 10.012, 14.253], [-1.42, 10.017, 14.291], [4.245, 6.016, 14.29], [-4.254, 6.003, 14.324], [-5.008, 13.686, 14.357], [-2.161, 5.678, 14.423], [-7.83, 10.254, 14.544], [0.67, 10.258, 14.607], [-7.287, 8.154, 14.502], [1.207, 8.165, 14.544], [0.829, 4.004, 14.687], [-2.016, 12.025, 14.708], [-1.639, 7.126, 15.849], [-4.465, 15.142, 15.77], [-7.669, 12.773, 15.915], [-4.86, 4.75, 16.018], [-4.847, 11.289, 15.862], [-2.029, 3.272, 15.892], [4.741, 7.254, 15.92], [-3.771, 7.237, 15.968], [-4.085, 9.279, 16.046], [-1.221, 1.261, 16.052], [1.652, 5.299, 16.123], [-6.881, 5.296, 16.173], [-6.117, 8.896, 16.13], [2.389, 8.889, 16.192], [-10.39, 9.196, 16.124], [-1.912, 9.177, 16.168], [0.408, 7.0, 16.257], [-8.096, 7.014, 16.189], [-6.893, 10.898, 16.32], [1.606, 10.873, 16.409], [0.688, 4.182, 17.549], [-2.039, 12.081, 17.623], [-6.784, 13.872, 17.507], [-4.051, 5.879, 17.57], [-1.962, 6.094, 17.664], [-4.695, 14.027, 17.451], [-8.112, 9.942, 17.668], [0.417, 9.868, 17.834], [-1.375, 4.057, 17.68], [-4.203, 12.064, 17.672], [-7.219, 8.081, 17.649], [1.381, 7.985, 17.728], [2.578, 6.331, 17.876], [-6.045, 6.435, 17.917], [-3.78, 9.993, 17.984], [-0.832, 1.957, 17.974], [1.226, 2.251, 17.799], [-1.651, 10.135, 17.895], [-6.252, 11.962, 18.032], [-3.398, 3.906, 18.135], [1.298, 15.796, 20.102], [-1.574, 11.967, 20.011], [-4.029, 10.45, 20.027], [-0.952, 17.439, 20.126], [-1.192, 14.62, 19.977], [-3.792, 13.63, 20.059], [-6.337, 12.196, 20.047], [-3.153, 19.057, 20.123], [-3.579, 16.269, 20.1], [-6.074, 15.114, 20.112], [-8.653, 13.914, 19.96], [-5.41, 20.712, 20.009], [-5.994, 17.831, 20.019], [-8.383, 16.636, 20.112], [-10.954, 15.43, 20.163], [3.628, 14.293, 19.913], [-8.303, 19.477, 20.054], [0.623, 10.127, 19.984], [-1.801, 8.906, 20.196], [0.981, 13.095, 20.164], [2.866, 15.611, 22.194], [-0.029, 11.666, 22.151], [-2.506, 10.533, 22.168], [0.619, 17.332, 22.193], [0.334, 14.51, 22.194], [-2.255, 13.364, 22.146], [-4.725, 12.094, 22.118], [-1.597, 18.947, 22.217], [-1.923, 16.102, 22.153], [-4.494, 14.941, 22.211], [-7.023, 13.695, 22.13], [-3.845, 20.525, 22.138], [-4.256, 17.767, 22.147], [-6.736, 16.533, 22.21], [-9.274, 15.3, 22.185], [-6.192, 22.008, 22.161], [-6.526, 19.324, 22.122], [-9.055, 18.119, 22.172], [-0.206, 8.932, 22.218], [2.607, 12.918, 22.182], [-1.168, 7.582, 24.278], [1.664, 11.588, 24.278], [-0.885, 10.387, 24.278], [-3.435, 9.185, 24.278], [1.948, 14.393, 24.278], [-0.602, 13.191, 24.278], [-3.151, 11.989, 24.278], [-5.701, 10.787, 24.278], [-0.318, 15.995, 24.278], [-2.868, 14.793, 24.278], [-5.418, 13.592, 24.278], [-7.967, 12.39, 24.278], [-2.585, 17.598, 24.278], [-5.134, 16.396, 24.278], [-7.684, 15.194, 24.278], [-10.233, 13.992, 24.278], [-4.851, 19.2, 24.278], [-7.4, 17.998, 24.278], [-9.95, 16.796, 24.278], [-7.117, 20.803, 24.278], [1.287, 15.862, 26.465], [-1.546, 11.856, 26.465], [-4.096, 10.654, 26.465], [-0.98, 17.464, 26.465], [-1.263, 14.66, 26.465], [-3.812, 13.458, 26.465], [-6.362, 12.256, 26.465], [-3.246, 19.067, 26.465], [-3.529, 16.262, 26.465], [-6.078, 15.06, 26.465], [-8.628, 13.859, 26.465], [-5.512, 20.669, 26.465], [-5.795, 17.865, 26.465], [-8.345, 16.663, 26.465], [-10.894, 15.461, 26.465], [3.553, 14.259, 26.465], [-8.062, 19.467, 26.465], [0.72, 10.253, 26.465], [-1.829, 9.051, 26.465], [1.003, 13.057, 26.465]]}, "structure_relaxed_by_DFT": {"cell_angstrom": [[5.666, 8.012, 0.0], [-11.331, 8.012, 0.0], [0.0, 0.0, 31.965]], "elements": ["Sc", "Sc", "O", "O", "O", "O", "O", "O", "Sc", "Sc", "Sc", "Sc", "O", "O", "O", "O", "O", "O", "Sc", "Sc", "O", "O", "Sc", "Sc", "O", "O", "O", "O", "Sc", "Sc", "Sc", "Sc", "O", "O", "O", "O", "Sc", "Sc", "O", "O", "Sc", "Sc", "O", "O", "O", "O", "O", "O", "Sc", "Sc", "Sc", "Sc", "O", "O", "O", "O", "O", "O", "Sc", "Sc", "O", "O", "Sc", "Sc", "O", "O", "O", "O", "Sc", "Sc", "Sc", "Sc", "O", "O", "O", "O", "Sc", "Sc", "O", "O", "Sc", "Sc", "O", "O", "O", "O", "O", "O", "Sc", "Sc", "Sc", "Sc", "O", "O", "O", "O", "O", "O", "Sc", "Sc", "O", "O", "Sc", "Sc", "O", "O", "O", "O", "Sc", "Sc", "Sc", "Sc", "O", "O", "O", "O", "Sc", "Sc", "O", "O", "Sc", "Sc", "O", "O", "O", "O", "O", "O", "Sc", "Sc", "Sc", "Sc", "O", "O", "O", "O", "O", "O", "Sc", "Sc", "O", "O", "Sc", "Sc", "O", "O", "O", "O", "Sc", "Sc", "Sc", "Sc", "O", "O", "O", "O", "Sc", "Sc", "O", "O", "Rh", "Rh", "Rh", "Rh", "Rh", "Rh", "Rh", "Rh", "Rh", "Rh", "Rh", "Rh", "Rh", "Rh", "Rh", "Rh", "Rh", "Rh", "Rh", "Rh", "Rh", "Rh", "Rh", "Rh", "Rh", "Rh", "Rh", "Rh", "Rh", "Rh", "Rh", "Rh", "Rh", "Rh", "Rh", "Rh", "Rh", "Rh", "Rh", "Rh", "Rh", "Rh", "Rh", "Rh", "Rh", "Rh", "Rh", "Rh", "Rh", "Rh", "Rh", "Rh", "Rh", "Rh", "Rh", "Rh", "Rh", "Rh", "Rh", "Rh", "Rh", "Rh", "Rh", "Rh", "Rh", "Rh", "Rh", "Rh", "Rh", "Rh", "Rh", "Rh", "Rh", "Rh", "Rh", "Rh", "Rh", "Rh", "Rh", "Rh"], "positions_angstrom": [[1.056, 5.086, 5.617], [-1.777, 13.098, 5.617], [-5.975, 9.213, 5.5], [2.523, 9.213, 5.5], [-6.553, 14.744, 5.508], [-3.72, 6.732, 5.508], [0.433, 7.026, 5.58], [-8.065, 7.026, 5.58], [-7.3, 10.674, 5.794], [1.199, 10.674, 5.794], [-1.653, 6.725, 5.796], [-4.486, 14.737, 5.796], [-10.475, 8.684, 5.874], [-1.977, 8.684, 5.874], [-0.839, 4.728, 5.83], [-3.671, 12.741, 5.83], [2.112, 3.327, 5.669], [-0.72, 11.339, 5.669], [-4.054, 8.734, 5.96], [4.444, 8.734, 5.96], [-6.486, 11.991, 7.0], [-3.653, 3.979, 7.0], [1.596, 7.855, 7.01], [-6.903, 7.855, 7.01], [2.138, 5.746, 7.156], [-6.36, 5.746, 7.156], [-0.69, 2.316, 7.304], [-3.523, 10.328, 7.304], [-7.094, 13.99, 7.326], [-4.261, 5.977, 7.326], [1.361, 2.012, 7.245], [-1.472, 10.024, 7.245], [-7.857, 9.677, 7.42], [0.641, 9.677, 7.42], [-2.196, 6.198, 7.683], [-5.028, 14.211, 7.683], [-4.458, 12.124, 7.621], [-1.625, 4.112, 7.621], [3.655, 7.965, 7.674], [-4.843, 7.965, 7.674], [-7.31, 11.16, 8.888], [1.189, 11.16, 8.888], [-10.514, 8.743, 8.933], [-2.015, 8.743, 8.933], [0.821, 7.304, 8.915], [-7.677, 7.304, 8.915], [1.894, 3.238, 8.996], [-0.939, 11.25, 8.996], [1.614, 5.288, 9.134], [-6.884, 5.288, 9.134], [-4.035, 9.291, 9.107], [-1.202, 1.279, 9.107], [-0.41, 4.862, 9.195], [-3.242, 12.874, 9.195], [-7.555, 13.186, 9.267], [-4.722, 5.174, 9.267], [-5.269, 11.015, 9.269], [-2.437, 3.002, 9.269], [-1.206, 6.878, 9.362], [-9.705, 6.878, 9.362], [-4.995, 8.108, 10.507], [3.503, 8.108, 10.507], [-9.721, 9.876, 10.559], [-1.223, 9.876, 10.559], [-7.57, 10.054, 10.587], [0.928, 10.054, 10.587], [-5.253, 13.876, 10.77], [-2.42, 5.863, 10.77], [-7.082, 8.01, 10.808], [1.416, 8.01, 10.808], [-1.422, 4.009, 10.836], [-4.255, 12.021, 10.836], [-0.412, 2.149, 10.91], [-3.245, 10.161, 10.91], [1.897, 5.97, 11.083], [-6.601, 5.97, 11.083], [4.046, 6.153, 11.085], [-4.452, 6.153, 11.085], [-0.669, 7.912, 11.157], [-9.168, 7.912, 11.157], [-4.455, 9.16, 12.31], [-1.63, 1.153, 12.311], [-0.414, 5.0, 12.429], [-3.232, 13.01, 12.413], [1.884, 2.843, 12.395], [-0.943, 10.841, 12.417], [-5.262, 11.158, 12.471], [-2.433, 3.151, 12.479], [-1.622, 6.729, 12.574], [-4.458, 14.736, 12.557], [-7.291, 10.743, 12.56], [1.204, 10.736, 12.578], [-7.573, 12.798, 12.667], [-4.737, 4.779, 12.68], [-6.481, 8.737, 12.712], [2.004, 8.743, 12.729], [4.842, 7.3, 12.729], [-3.656, 7.285, 12.745], [1.614, 4.883, 12.843], [-6.879, 4.882, 12.851], [-9.306, 8.016, 13.952], [-0.807, 8.01, 13.992], [-1.218, 3.867, 14.053], [-4.043, 11.883, 14.034], [-3.503, 9.799, 14.032], [-0.688, 1.794, 14.043], [2.152, 6.35, 14.264], [-6.33, 6.337, 14.272], [-9.921, 10.018, 14.249], [-1.423, 10.024, 14.276], [4.242, 6.025, 14.291], [-4.259, 6.012, 14.311], [-5.009, 13.692, 14.352], [-2.168, 5.681, 14.402], [-7.842, 10.26, 14.528], [0.66, 10.27, 14.585], [-7.297, 8.164, 14.503], [1.2, 8.171, 14.539], [0.819, 4.006, 14.692], [-2.02, 12.029, 14.706], [-1.64, 7.14, 15.823], [-4.471, 15.156, 15.771], [-7.673, 12.778, 15.89], [-4.863, 4.77, 15.982], [-4.848, 11.3, 15.832], [-2.051, 3.293, 15.878], [4.74, 7.26, 15.912], [-3.783, 7.259, 15.926], [-4.088, 9.294, 16.012], [-1.226, 1.271, 16.028], [1.639, 5.319, 16.119], [-6.884, 5.32, 16.16], [-6.128, 8.909, 16.112], [2.394, 8.896, 16.146], [-10.397, 9.21, 16.113], [-1.918, 9.183, 16.131], [0.401, 7.02, 16.235], [-8.106, 7.035, 16.175], [-6.892, 10.912, 16.288], [1.594, 10.889, 16.37], [0.649, 4.218, 17.583], [-2.014, 12.084, 17.638], [-6.794, 13.876, 17.492], [-4.063, 5.929, 17.526], [-1.977, 6.083, 17.59], [-4.681, 14.012, 17.436], [-8.13, 9.993, 17.65], [0.418, 9.872, 17.751], [-1.416, 4.074, 17.667], [-4.2, 12.048, 17.65], [-7.237, 8.108, 17.639], [1.398, 8.006, 17.706], [2.564, 6.315, 17.813], [-6.061, 6.453, 17.852], [-3.777, 9.996, 17.923], [-0.868, 1.978, 17.928], [1.199, 2.264, 17.793], [-1.633, 10.118, 17.864], [-6.246, 11.957, 17.992], [-3.472, 3.944, 18.14], [1.291, 15.764, 20.035], [-1.617, 11.948, 19.908], [-4.043, 10.404, 19.968], [-0.944, 17.427, 20.05], [-1.198, 14.572, 19.904], [-3.805, 13.608, 19.969], [-6.336, 12.157, 20.0], [-3.124, 19.019, 20.023], [-3.599, 16.23, 20.018], [-6.078, 15.09, 20.033], [-8.653, 13.867, 19.897], [-5.386, 20.636, 19.902], [-6.008, 17.791, 19.958], [-8.379, 16.602, 20.046], [-10.965, 15.377, 20.09], [3.598, 14.221, 19.873], [-8.269, 19.421, 20.007], [0.622, 10.082, 19.924], [-1.81, 8.856, 20.116], [0.998, 13.014, 20.055], [2.859, 15.587, 22.14], [-0.018, 11.641, 22.082], [-2.486, 10.504, 22.092], [0.613, 17.289, 22.131], [0.337, 14.443, 22.111], [-2.248, 13.321, 22.071], [-4.721, 12.064, 22.058], [-1.609, 18.906, 22.16], [-1.922, 16.069, 22.089], [-4.495, 14.884, 22.158], [-7.022, 13.67, 22.066], [-3.856, 20.48, 22.062], [-4.243, 17.733, 22.084], [-6.736, 16.482, 22.147], [-9.279, 15.264, 22.122], [-6.19, 21.987, 22.095], [-6.502, 19.301, 22.057], [-9.054, 18.073, 22.117], [-0.197, 8.902, 22.146], [2.614, 12.89, 22.114], [-1.17, 7.543, 24.19], [1.663, 11.549, 24.19], [-0.886, 10.347, 24.19], [-3.436, 9.146, 24.19], [1.946, 14.354, 24.19], [-0.603, 13.152, 24.19], [-3.153, 11.95, 24.19], [-5.702, 10.748, 24.19], [-0.32, 15.956, 24.19], [-2.869, 14.754, 24.19], [-5.419, 13.552, 24.19], [-7.968, 12.35, 24.19], [-2.586, 17.558, 24.19], [-5.136, 16.357, 24.19], [-7.685, 15.155, 24.19], [-10.235, 13.953, 24.19], [-4.852, 19.161, 24.19], [-7.402, 17.959, 24.19], [-9.951, 16.757, 24.19], [-7.119, 20.763, 24.19], [1.285, 15.822, 26.377], [-1.548, 11.816, 26.377], [-4.097, 10.614, 26.377], [-0.981, 17.425, 26.377], [-1.264, 14.621, 26.377], [-3.814, 13.419, 26.377], [-6.363, 12.217, 26.377], [-3.247, 19.027, 26.377], [-3.53, 16.223, 26.377], [-6.08, 15.021, 26.377], [-8.629, 13.819, 26.377], [-5.513, 20.63, 26.377], [-5.797, 17.826, 26.377], [-8.346, 16.624, 26.377], [-10.896, 15.422, 26.377], [3.552, 14.22, 26.377], [-8.063, 19.428, 26.377], [0.719, 10.214, 26.377], [-1.831, 9.012, 26.377], [1.002, 13.018, 26.377]]}, "run_times": ["search of a film's placings with PET-MAD (240 atoms): 248 s on 16 vCPUs (AMD EPYC).", "r²SCAN+rVV10 relaxation of a slab (240 atoms): 700 s on 60 vCPUs (AMD EPYC).", "r²SCAN+rVV10 relaxation of a slab, 4 runs (80 to 160 atoms): 64 to 432 s each on 16 vCPUs (AMD EPYC, Intel Xeon).", "r²SCAN+rVV10 levels of a slab (240 atoms): 226 s on 60 vCPUs (AMD EPYC)."]}